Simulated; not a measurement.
{"formula": "TiCrFeAl", "space_group": "F-43m", "property": "relaxed structure and formation energy", "method": {"name": "r²SCAN", "program": "dft", "known_error": "On alloys and other crystals with few anions or none in our tests, it missed measured formation enthalpies by 0.05 eV per atom and volumes by 1.5% on average. Its competing phases and elements may have used any of our builds. Put on one zero, their energies agreed within 0.13 meV per atom in nine of ten, but about one magnetic run in fifty ended in another state."}, "notes": ["A learned potential took the relaxation's first steps, and DFT finished it. No distortion of lower symmetry was looked for, except any that an order of spins or orbitals brings, so the crystal may be unstable against one.", "The hull is built from a list of measured and predicted phases of these elements, in the same method. Most of those were relaxed by a learned potential and then loosely by DFT, which in a few left the potential's cell as it was.", "In our tests the cohesive energies of 22 transition metals missed by 0.4 eV per atom on average, and a compound carries its elements' errors in proportion.", "Our list of phases has no other structure of this formula, so none was compared.", "r²SCAN puts the magnetic metals Cr, Fe and Co too low in energy beside many of their compounds, so one that has been made can seem unstable, most of all where that element is among its competing phases. In our tests, the formation energies of CoSb, Co₂P, Zr₂Co, HfCo₂, FeGe, FeSi and Cr₃Si lay about 0.1 to 0.2 eV per atom above measured ones, but those of Pt's alloys with Cr or Fe (CrPt₃, FePt, FePt₃ and Fe₃Pt) lay about as far below.", "In an intermetallic compound, boride, carbide or silicide of a transition metal, the gap in r²SCAN can be too wide as well as too narrow.", "r²SCAN can choose the wrong magnetic order, or give one to a crystal that really has none."], "structure": {"cell": {"a": 5.968}, "sites": [["Ti", "4a", 0, 0, 0], ["Cr", "4c", 0.25, 0.25, 0.25], ["Fe", "4d", 0.75, 0.75, 0.75], ["Al", "4b", 0.5, 0.5, 0.5]], "relaxed_in": "r²SCAN", "before_relaxation": {"source": "a calculated one from the Open Quantum Materials Database", "space_group": "F-43m", "cell": {"a": 5.95}, "sites": [["Ti", "4a", 0, 0, 0], ["Cr", "4c", 0.25, 0.25, 0.25], ["Fe", "4d", 0.75, 0.75, 0.75], ["Al", "4b", 0.5, 0.5, 0.5]]}}, "values": {"formation_energy_eV_per_atom": -0.271, "energy_above_hull_meV_per_atom": 4, "cohesive_energy_eV_per_atom": 4.38, "band_gap_eV": 0.53, "gap_is_direct": false, "least_direct_gap_eV": 0.93, "density_g_per_cm3": 5.71, "volume_Å3_per_atom": 13.28, "magnetic_order": "ferromagnetic", "kind_of_order_is_decided_in_this_method": true, "net_moment_μB_per_formula_unit": 3.0, "dimensions_of_bonding": 3, "is_polar": false, "nearest_neighbours_Å": {"Cr–Al": 2.58, "Ti–Cr": 2.58, "Ti–Fe": 2.58}, "neighbours": {"Ti": "4 Cr at 2.58 Å, 4 Fe at 2.58 Å and 6 Al at 2.98 Å", "Cr": "4 Ti at 2.58 Å, 4 Al at 2.58 Å and 6 Fe at 2.98 Å", "Fe": "4 Ti at 2.58 Å, 4 Al at 2.58 Å and 6 Cr at 2.98 Å", "Al": "4 Cr at 2.58 Å, 4 Fe at 2.58 Å and 6 Ti at 2.98 Å"}, "lowest_mixture_of_other_formulas": [{"formula": "Ti2Fe3Al", "space_group": "P6_3/mmc", "share_of_atoms": 0.438, "formation_energy_eV_per_atom": -0.31, "structure_is_by_analogy": true}, {"formula": "Cr4Al", "space_group": "I4/m", "share_of_atoms": 0.312, "formation_energy_eV_per_atom": -0.113, "structure_is_from": "Alexandria"}, {"formula": "Ti5Fe2Al4", "space_group": "Pbam", "share_of_atoms": 0.172, "formation_energy_eV_per_atom": -0.394, "structure_is_from": "our own calculations"}, {"formula": "TiAl2", "space_group": "I4_1/amd", "share_of_atoms": 0.078, "formation_energy_eV_per_atom": -0.471, "structure_is_from": "the Materials Project"}], "energy_above_that_mixture_meV_per_atom": 4}, "notes_on_the_results": {"notes": ["The formation energy is relative to ω-Ti (lower in r²SCAN than its usual form), antiferromagnetic bcc Cr, ferromagnetic bcc Fe and fcc Al.", "The band gap runs from the top of the valence bands at Γ in the majority spin to the bottom of the conduction bands at a point near k = (0.53, 0.53, 0) in the other. The least direct gap within one spin lies at Γ. Here k is in the reciprocal axes of the conventional cell."]}, "run_times": {"relaxation_and_ground_state": ["The learned potential PET-OMat, first guess at the structure, which DFT may not use (4 atoms): 7 s on 4 vCPUs (AMD EPYC).", "r²SCAN single point, 11 runs: from 3 s (4 atoms, 6×6×6 k-mesh, light settings) to 28 s (16 atoms, 128 k-points, spin-polarised, light settings) on 4 vCPUs (AMD EPYC), summing to 1.9 min.", "r²SCAN relaxation (4 atoms, 7×7×7 k-mesh, spin-polarised, 5 steps): 8 s on 4 vCPUs (AMD EPYC).", "r²SCAN relaxation (8 atoms, 196 k-points, spin-polarised, 5 steps): 10 s on 16 vCPUs (AMD EPYC).", "r²SCAN single point with band energies, 3 runs (4 atoms, 9×9×9 k-mesh, spin-polarised): from 7 s (bands at 13 k-points) to 9 s (bands at 99 k-points) on 4 vCPUs (AMD EPYC), summing to 24 s.", "Together these used 13 vCPU-minutes."]}}